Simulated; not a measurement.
{"material": "amorphous As₂₀Ge₁₀Te₄₈S₂₂", "family": "selector and phase-change alloys", "design": {"base": "Te", "second": "Ge", "second_percent": 10, "third": "S", "third_percent": 22, "fourth": "As", "fourth_percent": 20}, "nominal_atomic_percent": {"As": 20.0, "Ge": 10.0, "S": 22.0, "Te": 48.0}, "method": "One cell of this glass, which learned potentials quenched from the melt and DFT then relaxed. One cell's values scatter about the glass's. The melts were cooled under a load, which was chosen to bring six trial glasses near their measured densities. So fast a quench leaves more disorder than a real glass has, and the composition may really crystallise or unmix. VASP then calculated the cells in r²SCAN+rVV10 at one k-point, without spin. A cell counts as relaxed if no force is over 0.15 eV/Å. A learned potential proposes how the ions follow a strain or a field, and directions in which it slides are pinned. That can leave one cell's modulus a fifth too high. The moduli are Voigt's averages, an upper bound. Neighbours are counted within 0.4 Å of the sum of their covalent radii but not across four-membered rings, and their means are over the atoms. The mean bond length averages each kind of bond's median. The formation energy is from the elements' crystals and molecules, whose runs had their own cutoff and k-meshes, with no correction. The electrons' responses are plain r²SCAN's. The spectrum is of independent electrons on a finer mesh, with the empty bands raised by HSE06's shift. Tauc's line is fitted where α is 100,000 to 400,000 per cm. The index is at 1550 nm, from that spectrum alone. The index leaves out the defects' absorption, below the Tauc gap or under 0.25 eV in r²SCAN. A nearly gapless cell's index can be a fifth from the others'.", "check_against_measurements": {"summary": "Against measurements on chalcogenide films and glasses, this method's mean error, and its root-mean-square error in a change, were: density 3% low and 4% (32 cases, and 1 with no value); Young's modulus 14% low and 20% (32 cases); index 7% high and 11% (18 cases); dielectric constant κ 4% high and 24% (8 cases, and 2 with no value); Tauc gap 22% low and 29% (27 cases). Over amorphous materials of all sorts, they were 1% high and 2% for 50 bond lengths, and 1% high and 13% for 53 coordination numbers. Between like materials the Tauc gap did no better than predicting no change. There were too few cases to judge dielectric constant κ. No formation energy or thermal conductivity was compared.", "properties": {"density": {"bar": "met", "least_change_taken_as_resolved": "10%"}, "Young's modulus": {"bar": "missed, with an error in a change of 20%, against a bar of 13% and 44% for predicting no change", "least_change_taken_as_resolved": "22%"}, "refractive index": {"bar": "missed, with an error in a change of 11%, against a bar of 3.5% and 22% for predicting no change", "least_change_taken_as_resolved": "13%"}, "mean bond length": {"bar": "missed, with an error in a change of 2.7% among films, against a bar of 2% and 22% for predicting no change", "least_change_taken_as_resolved": "4%"}, "mean coordination number": {"bar": "missed, with an error in a change of 13% (15% among films), against a bar of 10% and 69% for predicting no change", "least_change_taken_as_resolved": "17%"}}, "failed": {"Tauc gap, between like materials": "an error in a change of 29%, against a bar of 9% and 24% for predicting no change"}}, "atoms_in_the_cell": {"As": 20, "Ge": 10, "S": 22, "Te": 48}, "density_g_per_cm3": 4.724, "youngs_modulus_gpa": 14.393, "mean_coordination": 2.44, "mean_bond_length_angstrom": 2.528, "formation_energy_ev_per_atom": 0.007, "refractive_index": 3.668, "tauc_gap_ev": 0.88, "bulk_modulus_gpa": 12.864, "shear_modulus_gpa": 5.479, "hse06_gap_between_levels_at_gamma_ev": 0.567, "failures": ["It gave no response to a field. Its gap in r²SCAN is under 0.25 eV, which is too narrow for a finite field."], "structure_from_the_learned_potential": {"cubic_cell_side_angstrom": 14.539, "positions_angstrom": {"As": [[7.291, 13.639, 7.797], [8.17, 4.717, 12.586], [7.045, 12.883, 3.237], [11.665, 11.314, 4.504], [7.267, 8.062, 6.378], [11.857, 6.237, 5.768], [13.694, 5.173, 2.866], [7.18, 10.75, 10.069], [9.935, 1.323, 13.246], [5.163, 8.069, 7.623], [13.806, 13.692, 3.575], [10.405, 3.718, 3.716], [4.964, 5.973, 0.629], [6.059, 0.236, 4.536], [11.84, 0.567, 0.082], [4.902, 2.944, 6.496], [7.888, 8.41, 10.346], [9.362, 10.649, 5.325], [9.759, 12.074, 14.455], [0.649, 9.633, 7.826]], "Ge": [[11.496, 12.138, 11.104], [1.655, 11.469, 12.365], [13.299, 12.423, 8.807], [5.065, 12.689, 11.721], [0.332, 10.332, 4.688], [0.971, 12.988, 1.126], [4.075, 11.485, 0.353], [5.949, 3.63, 3.653], [10.26, 13.768, 8.379], [0.712, 8.32, 10.841]], "S": [[13.522, 13.159, 10.886], [11.859, 6.356, 3.508], [5.854, 10.601, 11.877], [2.228, 8.872, 9.291], [14.448, 10.16, 11.861], [2.883, 10.093, 13.62], [12.275, 13.891, 7.399], [2.825, 12.193, 2.069], [8.845, 0.793, 7.638], [11.719, 12.996, 13.775], [11.784, 10.859, 9.169], [2.031, 9.692, 6.04], [12.9, 9.937, 5.782], [0.759, 11.933, 8.063], [0.884, 13.257, 13.491], [0.587, 0.399, 2.108], [13.583, 12.114, 1.922], [8.941, 12.043, 7.939], [4.715, 13.356, 13.846], [8.876, 12.749, 4.578], [10.277, 13.992, 10.569], [0.83, 12.522, 4.745]], "Te": [[11.132, 3.695, 6.244], [9.19, 8.048, 8.143], [8.961, 1.539, 3.212], [14.49, 6.385, 5.95], [4.418, 0.869, 8.095], [12.657, 2.717, 2.823], [13.389, 3.806, 11.426], [1.882, 3.584, 0.018], [11.337, 9.974, 2.223], [2.854, 12.65, 10.392], [8.722, 7.892, 14.317], [5.946, 9.964, 1.394], [10.16, 6.378, 12.244], [9.041, 8.911, 3.344], [10.137, 10.343, 12.464], [6.136, 7.645, 13.392], [3.31, 4.451, 10.061], [0.137, 8.76, 2.61], [3.127, 4.705, 7.302], [12.888, 5.0, 0.37], [3.418, 4.505, 3.325], [10.841, 4.775, 9.783], [0.862, 2.09, 12.526], [3.649, 7.036, 4.399], [5.118, 1.372, 2.339], [7.096, 5.409, 1.962], [13.021, 7.539, 9.693], [2.611, 1.623, 4.681], [6.971, 14.126, 10.594], [5.166, 2.342, 10.426], [3.866, 13.687, 5.517], [8.818, 3.204, 0.144], [5.434, 10.657, 8.046], [0.923, 1.322, 8.688], [10.764, 14.198, 2.329], [4.573, 3.776, 13.731], [1.607, 6.556, 12.531], [13.912, 7.376, 13.973], [5.684, 7.072, 9.97], [0.204, 1.821, 5.998], [2.833, 8.476, 2.24], [5.596, 10.868, 4.022], [8.773, 3.146, 10.587], [7.39, 5.564, 5.491], [12.906, 1.831, 9.588], [14.344, 5.415, 8.533], [8.117, 14.12, 13.895], [7.048, 3.995, 7.711]]}}, "structure_relaxed_by_dft": {"cubic_cell_side_angstrom": 14.71, "positions_angstrom": {"As": [[7.285, 13.71, 8.066], [8.149, 4.808, 12.464], [7.314, 13.203, 3.493], [11.944, 11.318, 4.284], [7.578, 8.115, 6.494], [12.04, 6.401, 5.892], [13.814, 5.425, 2.791], [7.126, 10.664, 10.271], [9.746, 1.385, 13.463], [5.293, 8.157, 7.414], [14.0, 13.881, 3.607], [10.616, 3.834, 3.877], [4.759, 5.452, 0.431], [6.325, 0.211, 5.062], [11.776, 0.749, 0.054], [4.891, 3.118, 6.574], [7.525, 8.223, 10.582], [9.675, 10.655, 5.2], [9.784, 12.385, 0.08], [0.64, 9.704, 7.886]], "Ge": [[11.433, 12.241, 11.239], [1.646, 11.722, 12.475], [13.295, 12.42, 8.972], [5.04, 12.834, 11.747], [0.597, 10.607, 4.668], [1.013, 13.272, 1.083], [4.096, 11.919, 0.238], [5.417, 3.942, 3.884], [10.275, 13.814, 8.463], [0.806, 8.471, 10.972]], "S": [[13.489, 13.189, 11.064], [12.014, 6.561, 3.634], [5.681, 10.672, 12.024], [2.256, 8.985, 9.344], [14.661, 10.362, 11.865], [2.845, 10.422, 13.829], [12.296, 13.848, 7.496], [2.951, 12.639, 2.015], [8.857, 0.667, 7.752], [11.677, 13.335, 13.939], [11.753, 10.876, 9.387], [2.131, 9.912, 6.19], [13.256, 9.972, 5.515], [0.576, 12.003, 8.168], [0.747, 13.489, 13.601], [0.482, 0.489, 2.081], [13.905, 12.252, 1.965], [8.933, 12.089, 8.07], [4.539, 13.749, 13.749], [9.237, 12.835, 4.673], [10.364, 14.17, 10.663], [0.887, 12.842, 4.869]], "Te": [[11.574, 3.776, 6.336], [9.136, 7.89, 8.577], [9.204, 1.65, 3.277], [14.666, 6.567, 6.042], [4.519, 1.032, 8.367], [12.736, 2.967, 2.645], [13.482, 3.68, 11.452], [2.569, 2.423, 0.011], [11.547, 10.047, 1.972], [2.844, 12.774, 10.4], [8.258, 7.784, 14.43], [6.271, 10.719, 1.052], [10.086, 6.577, 12.443], [9.149, 9.165, 3.086], [10.084, 10.611, 12.751], [5.663, 7.352, 13.545], [3.169, 4.162, 10.937], [0.778, 9.114, 2.513], [3.192, 4.828, 7.39], [12.904, 5.538, 0.342], [2.833, 4.43, 3.38], [11.281, 4.981, 10.178], [1.703, 2.134, 12.088], [3.404, 6.692, 4.929], [5.57, 1.45, 2.807], [6.608, 5.708, 2.243], [13.315, 7.591, 9.817], [2.813, 1.557, 4.636], [7.155, 14.051, 10.822], [5.369, 2.462, 10.7], [4.028, 13.891, 5.778], [8.763, 3.461, 0.006], [5.508, 10.678, 8.122], [0.87, 1.295, 8.488], [10.93, 14.453, 2.342], [5.287, 2.921, 14.379], [1.652, 6.838, 12.825], [14.161, 7.836, 14.212], [5.395, 7.019, 9.729], [0.269, 1.882, 5.796], [3.407, 8.398, 2.578], [5.745, 11.111, 3.744], [9.102, 3.287, 10.522], [7.893, 5.62, 5.582], [13.102, 1.652, 9.613], [14.694, 5.508, 8.582], [8.001, 14.324, 14.26], [7.255, 3.955, 7.618]]}}, "run_times": ["melt and quench on a learned NEP in LAMMPS, and an anneal on PET-MAD-S 1.6, 6 runs (100 atoms): 761 to 1,229 s each on 4 vCPUs (AMD EPYC, Intel Xeon).", "r²SCAN+rVV10 relaxation in VASP, 6 runs (100 atoms): 1,680 to 3,949 s each on 16 vCPUs (AMD EPYC, Intel Xeon).", "a step, with no result, 4 runs: 85 to 6,088 s each on 16 vCPUs (AMD EPYC).", "r²SCAN+rVV10 elastic constants in VASP, 6 runs (100 atoms): 1,182 to 2,084 s each on 16 vCPUs (AMD EPYC, Intel Xeon).", "HSE06 levels in VASP, 4 runs (100 atoms): 197 to 271 s each on 16 vCPUs (AMD EPYC, Intel Xeon).", "r²SCAN optical spectrum in VASP, 4 runs (100 atoms): 510 to 935 s each on 16 vCPUs (AMD EPYC, Intel Xeon)."]}